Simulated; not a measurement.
{"formula": "FeCr2O4", "space_group": "Fd-3m", "property": "the elastic constants, and the bulk, shear and Young's moduli, in a hybrid", "method": {"name": "small strains in a hybrid, starting from the crystal as relaxed in r²SCANh", "program": "dft", "run_in": "r²SCANh", "as_run": ["The DFT code strained the relaxed crystal in r²SCANh. Its stresses aren't corrected for its coarse k-mesh, since r²SCAN may not hold this insulator's state."], "in_general": "The crystal is strained slightly along each independent direction, in the hybrid that relaxed it and its own magnetic order. Each cell's atoms are relaxed on a coarse k-mesh, and r²SCAN's change of stress on a fine one corrects for that, except in a magnetic or correlated insulator, or where a strain nearly closes r²SCAN's gap. The moduli are Hill's means at 0 K. The DFT code relaxes the crystal and each strained cell's atoms, and gives the stresses. Our own scripts combine them and fit the constants."}, "notes": ["The DFT code strained the relaxed crystal in r²SCANh. Its stresses aren't corrected for its coarse k-mesh, since r²SCAN may not hold this insulator's state."], "values": {"bulk_modulus_in_GPa": 201, "shear_modulus_in_GPa": 67, "Young's_modulus_in_GPa": 181}, "structure": {"origin_choice": 2, "cell": {"a": 8.353}, "sites": [["Fe", "8a", 0.125, 0.125, 0.125], ["Cr", "16d", 0.5, 0.5, 0.5], ["O", "32e", 0.2623, 0.2623, 0.2623]], "relaxed_in": "r²SCANh", "starting_structure": "a measured one from the Crystallography Open Database"}, "notes_on_the_results": {"notes": ["Elastic constants in GPa (atoms relaxed under strains of about 1%, averaged over magnetic domains): C₁₁ = 261, C₁₂ = 171, C₄₄ = 87.6.", "A polycrystal, by Hill's mean: bulk modulus 201 GPa, shear modulus 66.8 GPa, Young's modulus 181 GPa, Poisson's ratio 0.35."]}, "run_times": {"this_calculation": ["r²SCANh relaxation in a fixed cell for the elastic constants, 13 runs (28 atoms, 32 k-points, spin-polarised): from 51 min (7 steps) to 99 min (6 steps) on 16 vCPUs, summing to 16 h."]}}